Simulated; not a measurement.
{"formula": "Pd4Pt5", "space_group": "Immm", "property": "band gap", "method": {"name": "HSE06, without phonons or spin–orbit coupling", "program": "dft", "known_error": "In our tests HSE06 closed several narrow gaps, of up to 0.3 eV, and an optical one of 0.75 eV. A zero can also be false where the real crystal has a lower symmetry."}, "caution": "The crystal's structure or ground state is in some doubt; see the notes after the results.", "values": {"band_gap_eV": 0.0}, "structure": {"cell": {"a": 2.766, "b": 8.345, "c": 11.771}, "sites": [["Pd", "4g", 0, 0.3348, 0], ["Pd", "4i", 0, 0, 0.3347], ["Pt", "2a", 0, 0, 0], ["Pt", "8l", 0, 0.3322, 0.3328]], "relaxed_in": "r²SCAN", "starting_structure": "a calculated one from the Alexandria database"}, "ground_state": {"method": "r²SCAN", "program": "dft", "energy_above_hull_meV_per_atom": 12, "band_gap_eV": 0.0, "band_gap_with_spin_orbit_eV": 0.0, "magnetic_order": "ferromagnetic", "kind_of_order_is_decided_in_this_method": false}, "notes_on_the_results": {"notes": ["Neither spin has a gap at the Fermi level in HSE06.", "The remaining notes are on the crystal's structure and ground state.", "The magnetic order is undecided, since the lowest states are too close to rank with confidence. DFT often gives a metal weak moments that the real one lacks, so this one's may not be real.", "Spin–orbit coupling takes the ground state's largest spin moment from 0.30 to 0.12 μB."]}, "run_times": {"this_property": ["HSE06 single point with band energies (9 atoms, 144 k-points, bands at 10 k-points, spin-polarised): 87 s on 16 vCPUs (AMD EPYC)."]}}